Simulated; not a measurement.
{"formula": "La3RhAu2", "space_group": "C2/m", "property": "Mössbauer parameters", "of": {"nucleus": "197Au"}, "method": {"name": "r²SCAN", "program": "dft", "known_error": "Those of linear gold(I) were 11 to 38% too small, and those of square-planar gold(III) up to 1.9 mm/s off, most of all where the measured one is near zero."}, "notes": ["Spin–orbit coupling is left out, which can move the gradients at and beside Au. In our tests it moved some heavy elements' by next to nothing, and Bi's in Bi₂Se₃ by over half.", "The line was fitted to shifts from −1.47 to +2.45 mm/s, so one outside that range may be further off."], "caution": "Some of these results are doubtful; see the notes after them.", "values": {"sites": {"Au1": {"isomer_shift_mm_per_s": null, "quadrupole_splitting_mm_per_s": 0.2, "Vzz_1e21_V_per_m2": 1.83, "asymmetry": 0.45, "Vzz_axis": "at 20° to its shortest bond (to La)"}, "Au2": {"isomer_shift_mm_per_s": null, "quadrupole_splitting_mm_per_s": 0.83, "Vzz_1e21_V_per_m2": 7.34, "asymmetry": 0.64, "Vzz_axis": "towards a neighbouring La"}, "Au3": {"isomer_shift_mm_per_s": null, "quadrupole_splitting_mm_per_s": 0.52, "Vzz_1e21_V_per_m2": 4.68, "asymmetry": 0.49, "Vzz_axis": "at 46° to its shortest bond (to La)"}}}, "structure": {"cell": {"a": 7.464, "b": 12.804, "c": 7.548, "beta": 108.87}, "sites": [["La", "4i", 0.2811, 0, 0.7792], ["La", "8j", 0.2444, 0.323, 0.7647], ["Rh", "4g", 0, 0.331, 0], ["Au", "2a", 0, 0, 0], ["Au", "2d", 0, 0.5, 0.5], ["Au", "4h", 0, 0.1534, 0.5]], "relaxed_in": "r²SCAN", "starting_structure": "a calculated one from the Alexandria database"}, "ground_state": {"method": "r²SCAN", "program": "dft", "energy_above_hull_meV_per_atom": 46, "magnetic_order": "none"}, "notes_on_the_results": {"notes": ["The parameters are for atoms at rest. Velocities are for the γ ray of 77.3 keV. The splitting has the sign of eQVzz, for the ground level's tabulated quadrupole moment Q of +547 mb (Stone, IAEA, INDC(NDS)-0833, 2021). A site's number counts its element's sites in the structure's order.", "At Au1 the isomer shift comes out as +9.22 mm/s.", "At Au1, a coarser mesh of k-points changes the quadrupole splitting by 0.01 mm/s.", "At Au2 the isomer shift comes out as +9.08 mm/s.", "At Au3 the isomer shift comes out as +8.94 mm/s.", "By Löwdin's projections in the DFT code, Au1's d orbitals hold 9.60 electrons, and dxy + dx²−y² − (dxz + dyz)/2 − dz² is +0.02, with z along the axis of Vzz; Au2's d orbitals hold 9.61 electrons, and dxy + dx²−y² − (dxz + dyz)/2 − dz² is +0.02, with z along the axis of Vzz; Au3's d orbitals hold 9.62 electrons, and dxy + dx²−y² − (dxz + dyz)/2 − dz² is +0.02, with z along the axis of Vzz. These counts move charge from anions to cations, so they compare only between sites with like neighbours, and to about 0.03 electron. A positive imbalance makes Vzz more positive, but uneven p orbitals, which aren't counted, often outweigh it.", "The isomer shift is against a source in Pt, from the density at the nucleus by a straight line that is fitted to the measured shifts of 12 sites. It misses those by nearly a fifth of their range, so the shift isn't given as a value."]}, "run_times": {"this_property": ["r²SCAN single point with electric field gradients (12 atoms, 576 k-points): 57 s on 16 vCPUs (Intel Xeon).", "r²SCAN single point with electric field gradients on a coarser k-mesh as a check (12 atoms, 256 k-points): 1.9 min on 4 vCPUs (Intel Xeon).", "r²SCAN single point (12 atoms, 256 k-points): 28 s on 16 vCPUs (AMD EPYC).", "Together these used 30 vCPU-minutes."]}}